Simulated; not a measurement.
{"formula": "Sr3CdBr6Cl2", "space_group": "C2/m", "property": "spin–orbit splittings at the band edges", "method": {"name": "r²SCAN with spin–orbit coupling", "program": "dft", "known_error": "In our tests on 11 semiconductors with no atom heavier than tellurium, r²SCAN's split-off energies were typically 5% under the measured ones (in Carrier and Wei, arXiv:cond-mat/0403409), while its gaps are usually too narrow, and its spin splittings have had only one test against measurement (Sakano et al., arXiv:1205.3005)."}, "notes": ["The bands, and so the gap, were made self-consistent with spin–orbit coupling, with no atom moved.", "The crystal has an inversion, which with time reversal keeps every level twofold, so no band's spins are split.", "The remaining notes are on the crystal's structure and ground state.", "The gap of a halide in r²SCAN+rVV10 is typically 25 to 35% too narrow, by our tests."], "caution": "Some of these results are doubtful; see the notes after them.", "values": {"r²SCAN_gap_without_the_coupling_eV": 3.77, "r²SCAN_gap_with_the_coupling_eV": 3.69, "valence_top_at": "Γ", "conduction_bottom_at": "Γ", "valence_spin_splitting_meV": 0, "valence_spin_splitting_coefficient_α_eV_Å": 0, "conduction_spin_splitting_meV": 0, "conduction_spin_splitting_coefficient_α_eV_Å": 0}, "structure": {"cell": {"a": 14.651, "b": 8.621, "c": 6.403, "beta": 93.37}, "sites": [["Sr", "2a", 0, 0, 0], ["Sr", "4f", 0.25, 0.25, 0.5], ["Cd", "2d", 0, 0.5, 0.5], ["Br", "4i", 0.3517, 0, 0.7492], ["Br", "8j", 0.0816, 0.2641, 0.7507], ["Cl", "4i", 0.1698, 0, 0.2526]], "relaxed_in": "r²SCAN+rVV10", "starting_structure": "a calculated one from the Alexandria database"}, "ground_state": {"method": "r²SCAN+rVV10", "program": "dft", "energy_above_hull_meV_per_atom": 89, "magnetic_order": "none"}, "notes_on_the_results": {"notes": ["Without the coupling, the valence edge at Γ has three levels within 228 meV. With it, the second pair of levels there lies 158 meV lower than the first, and the third 307 meV lower. The closest fit to one threefold level has a split-off energy of 168 meV. That doesn't count as a value, since without the coupling another level lies only 114 meV beyond them, and may be among those pairs.", "Without the coupling, the conduction edge isn't a threefold level that lies clear of the other bands, so it gets no split-off energy."]}, "run_times": {"this_property": ["r²SCAN single point, 2 runs (12 atoms): 9 s (24 k-points) and 22 s (96 k-points) on 4 vCPUs (Intel Xeon).", "r²SCAN single point with band energies (12 atoms, 24 k-points, bands at 62 k-points): 9 s on 16 vCPUs (Intel Xeon).", "r²SCAN single point with band energies (12 atoms, 24 k-points, bands at 10 k-points): 12 s on 4 vCPUs (Intel Xeon).", "r²SCAN+SOC single point with band energies (12 atoms, 24 k-points, with a search for the band edges over many further k-points): 13 s on 16 vCPUs (Intel Xeon).", "Together these used 8.7 vCPU-minutes."]}}